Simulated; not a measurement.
{"formula": "CsSb2S4", "space_group": "P-1", "property": "phonon spectrum", "method": {"name": "harmonic phonons by finite displacements in r²SCAN+rVV10", "program": "The DFT code for the forces and phonopy 4.13 for the interpolation, with our own scripts for the force constants and sums", "known_error": "In our tests of r²SCAN on insulators without moments, the highest optical frequency at Γ, without any longitudinal shift, was typically 1.3% from the measured one (91 crystals) and the entropy at 298 K 1.2% (62), with nine in ten within about 6 and 4%, but one soft polar mode was 30% too low."}, "notes": ["The force constants are from frozen waves at 8 distinct wavevectors, on a superlattice that is at least 12 Å across.", "The LO–TO splitting is from Born charges and ε∞ found by perturbation theory with r²SCAN.", "The sums over the modes are given whether or not the crystal survives to each temperature, and leave out anharmonicity and thermal expansion.", "An instability between the calculated wavevectors could be missed, as could a weak one to a uniform strain.", "The Debye temperature is that of a Debye spectrum with the same mean frequency, and can lie far from the usual one, which rests on the sound waves.", "Wavevectors q are in the reciprocal axes of the conventional cell.", "The values leave out spin–orbit coupling.", "The remaining notes are on the crystal's structure and ground state.", "The gap in r²SCAN+rVV10 is typically 20 to 30% too narrow, by our tests."], "caution": "Some of these results are doubtful; see the notes after them.", "structure": {"cell": {"a": 6.383, "b": 6.738, "c": 9.598, "alpha": 80.46, "beta": 88.55, "gamma": 75.43}, "sites": [["Cs", "2i", 0.177, 0.1653, 0.0667], ["Sb", "2i", 0.1612, 0.1842, 0.5468], ["Sb", "2i", 0.4195, 0.5952, 0.6763], ["S", "2i", 0.0863, 0.4779, 0.7154], ["S", "2i", 0.2068, 0.8445, 0.4072], ["S", "2i", 0.3142, 0.928, 0.7644], ["S", "2i", 0.4084, 0.577, 0.0759]], "relaxed_in": "r²SCAN+rVV10", "starting_structure": "a calculated one from the Materials Project"}, "values": {"has_imaginary_modes": false, "highest_frequency_cm-1": 477, "optical_frequencies_at_gamma_cm-1": [44, 45, 53, 57, 59, 62, 62, 70, 76, 77, 90, 92, 100, 102, 108, 117, 119, 121, 131, 137, 139, 165, 173, 177, 187, 201, 216, 225, 230, 268, 288, 294, 303, 306, 323, 325, 336, 337, 477], "frequencies_at_zone_boundary_cm-1": {"q = (1/2, 0, 1/2)": [22, 41, 41, 48, 50, 52, 56, 61, 61, 69, 70, 75, 79, 88, 90, 95, 98, 110, 120, 121, 123, 125, 134, 139, 166, 171, 178, 185, 193, 218, 230, 230, 268, 288, 296, 304, 307, 326, 327, 339, 346, 477], "q = (0, 0, 1/2)": [26, 27, 33, 37, 48, 48, 55, 58, 62, 63, 71, 72, 78, 83, 95, 96, 105, 109, 116, 121, 126, 129, 139, 150, 158, 175, 179, 185, 212, 229, 230, 239, 267, 287, 301, 304, 306, 325, 325, 336, 338, 477], "q = (1/2, 0, 0)": [32, 38, 41, 46, 50, 53, 55, 56, 63, 63, 70, 76, 78, 86, 94, 98, 102, 104, 115, 121, 122, 129, 140, 143, 158, 172, 176, 187, 199, 226, 227, 230, 265, 287, 300, 304, 305, 326, 326, 339, 349, 477], "q = (0, 1/2, 1/2)": [33, 38, 40, 46, 49, 51, 56, 57, 65, 68, 71, 73, 75, 81, 95, 96, 101, 110, 120, 120, 128, 131, 144, 150, 165, 167, 171, 189, 190, 221, 225, 243, 268, 290, 297, 312, 314, 322, 329, 330, 339, 477], "q = (0, 1/2, 0)": [36, 36, 40, 47, 49, 51, 52, 59, 60, 62, 70, 74, 76, 79, 97, 98, 104, 110, 119, 124, 126, 136, 139, 157, 159, 164, 171, 188, 197, 222, 226, 248, 266, 288, 300, 312, 316, 322, 330, 330, 340, 477], "q = (1/2, 1/2, 0)": [37, 40, 42, 47, 48, 54, 57, 59, 63, 64, 66, 69, 80, 84, 95, 98, 101, 106, 118, 118, 126, 128, 140, 148, 162, 164, 178, 185, 186, 221, 227, 239, 268, 286, 293, 311, 315, 319, 321, 343, 345, 477], "q = (1/2, 1/2, 1/2)": [38, 39, 46, 48, 52, 55, 56, 57, 58, 61, 66, 70, 75, 86, 93, 98, 108, 108, 119, 120, 125, 131, 133, 153, 157, 168, 170, 187, 194, 221, 226, 243, 266, 285, 294, 311, 315, 319, 322, 341, 345, 477]}, "dispersion_cm-1": {"(ζ, 0, 0)": {"ζ = 0": [0, 0, 0, 44, 45, 53, 57, 59, 62, 64, 70, 76, 77, 91, 92, 100, 102, 110, 117, 120, 121, 134, 139, 151, 165, 173, 177, 187, 204, 222, 228, 230, 267, 288, 301, 304, 306, 325, 332, 336, 346, 477], "ζ = 1/4*": [24, 26, 30, 44, 45, 51, 56, 59, 59, 65, 71, 75, 78, 90, 93, 99, 104, 106, 114, 121, 125, 130, 142, 145, 161, 173, 177, 187, 201, 223, 228, 230, 266, 288, 301, 304, 306, 325, 331, 337, 348, 477], "ζ = 1/2": [32, 38, 41, 46, 50, 53, 55, 56, 63, 63, 70, 76, 78, 86, 94, 98, 102, 104, 115, 121, 122, 129, 140, 143, 158, 172, 176, 187, 199, 226, 227, 230, 265, 287, 300, 304, 305, 326, 326, 339, 349, 477]}, "(0, ζ, 0)": {"ζ = 0": [0, 0, 0, 44, 49, 53, 57, 59, 62, 66, 70, 76, 77, 92, 94, 100, 103, 112, 117, 121, 124, 131, 139, 165, 169, 177, 187, 193, 203, 216, 230, 245, 267, 288, 296, 306, 316, 325, 326, 336, 341, 477], "ζ = 1/4*": [20, 27, 38, 43, 50, 52, 56, 58, 61, 62, 70, 72, 77, 80, 97, 101, 106, 114, 116, 122, 126, 133, 138, 161, 164, 174, 180, 190, 196, 219, 227, 248, 267, 289, 298, 307, 317, 324, 327, 334, 341, 477], "ζ = 1/2": [36, 36, 40, 47, 49, 51, 52, 59, 60, 62, 70, 74, 76, 79, 97, 98, 104, 110, 119, 124, 126, 136, 139, 157, 159, 164, 171, 188, 197, 222, 226, 248, 266, 288, 300, 312, 316, 322, 330, 330, 340, 477]}, "(0, 0, ζ)": {"ζ = 0": [0, 0, 0, 44, 45, 53, 57, 59, 62, 63, 70, 77, 81, 90, 92, 100, 103, 110, 117, 120, 121, 133, 139, 144, 165, 174, 177, 187, 210, 225, 230, 244, 267, 288, 301, 304, 306, 325, 325, 336, 337, 477], "ζ = 1/4*": [13, 17, 27, 43, 45, 48, 54, 60, 63, 67, 68, 73, 81, 87, 94, 99, 104, 112, 116, 118, 125, 130, 141, 145, 162, 176, 177, 186, 211, 227, 230, 242, 267, 288, 301, 304, 306, 325, 325, 336, 337, 477], "ζ = 1/2": [26, 27, 33, 37, 48, 48, 55, 58, 62, 63, 71, 72, 78, 83, 95, 96, 105, 109, 116, 121, 126, 129, 139, 150, 158, 175, 179, 185, 212, 229, 230, 239, 267, 287, 301, 304, 306, 325, 325, 336, 338, 477]}}, "density_of_states": {"bin_width_cm-1": 25, "percent_of_modes": [2, 10, 17, 9, 11, 7, 7, 6, 3, 5, 2, 4, 8, 7, 0, 0, 0, 0, 0, 2]}, "mean_frequency_cm-1": 163, "mean_frequency_by_element_cm-1": {"Cs": 61, "Sb": 111, "S": 214}, "debye_temperature_of_the_mean_frequency_K": 312, "widest_gap_cm-1": 128, "branch_groups": [{"branches": 32, "range_cm-1": [0, 254], "kinetic_energy_percent": {"S": 48, "Sb": 33, "Cs": 19}}, {"branches": 1, "range_cm-1": [265, 268], "kinetic_energy_percent": {"S": 94}}, {"branches": 8, "range_cm-1": [285, 349], "kinetic_energy_percent": {"S": 84, "Sb": 16}}, {"branches": 1, "range_cm-1": [477, 477], "kinetic_energy_percent": {"S": 100}}], "zero_point_energy_meV_per_atom": 30.2, "vibrational_free_energy_meV_per_atom": {"50 K": 29, "100 K": 23, "200 K": -1, "298 K": -35, "600 K": -184, "1000 K": -440}, "vibrational_entropy_J_per_K_mol_atoms": {"50 K": 6.8, "100 K": 15.9, "200 K": 29.2, "298 K": 38.2, "600 K": 55.0, "1000 K": 67.6}, "isochoric_heat_capacity_J_per_K_mol_atoms": {"50 K": 9.8, "100 K": 16.3, "200 K": 21.6, "298 K": 23.3, "600 K": 24.5, "1000 K": 24.8}, "isochoric_specific_heat_at_298_K_J_per_g_K": 0.323, "mean_on_site_force_constant_N_per_m": {"Cs": 34, "Sb": 139, "S": 107}, "rms_displacement_along_one_axis_at_298_K_Å": null, "rms_displacement_along_one_axis_at_0_K_Å": null, "rms_displacement_by_axis_at_298_K_Å": null}, "ground_state": {"method": "r²SCAN+rVV10", "program": "dft", "energy_above_hull_meV_per_atom": 0, "magnetic_order": "none"}, "notes_on_the_results": {"notes": ["No mode is imaginary at the wavevectors that were calculated. Between them the interpolation dips to 17i cm⁻¹ in a few modes, which is probably its own error. Calculated directly at q = (1/5, 1/5, −1/5), where it gave 16i, the lowest mode is 21 cm⁻¹.", "The optical frequencies at Γ are without the shift of the longitudinal modes, which takes none above the highest.", "The zone's boundary is listed only where a wave doubles the cell. The softest mode there has 72% of its kinetic energy on Sb and 22% on S. Sb moves furthest.", "The displacements are unsettled and may be far off, and the sums at 50 to 200 K are less sure than the rest, since they rest on the longest waves, which the interpolation makes too soft.", "The dispersion's lines are in the reciprocal axes of the conventional cell, and run from Γ up to the wave that doubles the primitive cell. A point with * is interpolated, which is least sure for the lowest branches, and can make a real mode imaginary. At ζ = 0 the longitudinal modes have their shift for that direction. Here the interpolation may well make the lowest modes too soft."]}, "run_times": {"this_property": ["r²SCAN+rVV10 single point, 212 runs: from 7 s (14 atoms, 64 k-points) to 94 s (70 atoms, 18 k-points) on 16 vCPUs (AMD EPYC), summing to 88 min.", "r²SCAN DFPT permittivity and Born charges with their ground state (14 atoms, 40 k-points, further k-points of its own for the field's response): 4 s on one H100 GPU.", "phonopy, phonon spectrum and thermal properties from given force constants (14 atoms): 5 s on 4 vCPUs (AMD EPYC).", "phonopy, phonon density of states from given force constants (14 atoms): 3 s on 4 vCPUs (AMD EPYC).", "phonopy, phonon dispersion from given force constants (14 atoms): 2 s on 4 vCPUs (AMD EPYC).", "Together these used 23 vCPU-hours and 4 s of an H100."]}}